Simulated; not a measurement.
{"series": "Ions by the loss of S from C(S)Hₙ, in the gas", "what_changes": "the number of H ligands, n", "about": "These values are gathered from the members' own records, and the series may have further members that aren't given here. A pair of members is compared in the methods that have both. The methods disagree on it if two put it in opposite orders, each by more than any stated margin, and it's otherwise too close to tell if one is within that margin. Signs are counted likewise. A percentage is null where the mean size is within the margin. Agreement between methods doesn't show that they're right.", "quantities": [{"quantity": "the threshold at 0 K of dissociative attachment, with the electron on what is lost, in eV", "methods_and_checks": ["A threshold is the least energy that an electron has to bring for the parts at rest, with no barrier or resonance calculated, and a negative one means that the step gives out energy. Single points in PySCF, in a triple-zeta basis with diffuse functions (quadruple zeta for CCSD(T)), on ωB97X-D3(BJ) structures, with a shared spin–orbit shift and, unless the value is vertical, zero-point energy. A member may never have been made. Each ion has the lowest form that any start reached. Other isomers weren't searched for, and may lie lower. Thresholds of attachment aren't checked against measurements."], "members": [{"member": "e⁻ + CS → C + S⁻", "ωB97M-V": 5.22, "PBE0-D3(BJ)": 5.14, "r²SCAN-D4": 5.09, "B2GP-PLYP-D3(BJ)": 5.16, "CCSD(T)": 5.22}, {"member": "e⁻ + HCS → CH + S⁻", "ωB97M-V": 3.91, "PBE0-D3(BJ)": 4.11, "r²SCAN-D4": 4.17, "B2GP-PLYP-D3(BJ)": 3.98, "CCSD(T)": 3.9}, {"member": "e⁻ + H2CS → CH2 + S⁻", "ωB97M-V": 3.53, "PBE0-D3(BJ)": 3.4, "r²SCAN-D4": 3.2, "B2GP-PLYP-D3(BJ)": 3.46, "CCSD(T)": 3.52}], "agreement": {"margin": 0.05, "all methods": {"on_each_member's_sign": {"agree": 3, "disagree": 0}, "on_each_pair's_order": {"agree": 3, "disagree": 0}}, "PBE0-D3(BJ) against ωB97M-V": {"on_each_member's_sign": {"agree": 3, "disagree": 0}, "on_each_pair's_order": {"agree": 3, "disagree": 0}, "mean_difference": -0.00333, "mean_absolute_difference_as_percent_of_the_mean_size": 3.2, "mean_absolute_difference_in_changes_between_members_as_percent_of_their_mean_size": 19.5}, "r²SCAN-D4 against ωB97M-V": {"on_each_member's_sign": {"agree": 3, "disagree": 0}, "on_each_pair's_order": {"agree": 3, "disagree": 0}, "mean_difference": -0.0667, "mean_absolute_difference_as_percent_of_the_mean_size": 5.7, "mean_absolute_difference_in_changes_between_members_as_percent_of_their_mean_size": 34.9}, "B2GP-PLYP-D3(BJ) against ωB97M-V": {"on_each_member's_sign": {"agree": 3, "disagree": 0}, "on_each_pair's_order": {"agree": 3, "disagree": 0}, "mean_difference": -0.02, "mean_absolute_difference_as_percent_of_the_mean_size": 1.6, "mean_absolute_difference_in_changes_between_members_as_percent_of_their_mean_size": 8.3}, "CCSD(T) against ωB97M-V": {"on_each_member's_sign": {"agree": 3, "disagree": 0}, "on_each_pair's_order": {"agree": 3, "disagree": 0}, "mean_difference": -0.00667, "mean_absolute_difference_as_percent_of_the_mean_size": 0.2, "mean_absolute_difference_in_changes_between_members_as_percent_of_their_mean_size": 0.6}}}, {"quantity": "the threshold at 0 K of dissociative ionisation, in eV", "methods_and_checks": ["A threshold is the least energy that an electron has to bring for the parts at rest, with no barrier or resonance calculated, and a negative one means that the step gives out energy. Single points in PySCF, in a triple-zeta basis with diffuse functions (quadruple zeta for CCSD(T)), on ωB97X-D3(BJ) structures, with a shared spin–orbit shift and, unless the value is vertical, zero-point energy. A member may never have been made. Each ion has the lowest form that any start reached. Other isomers weren't searched for, and may lie lower. The check that follows covers only the members that are marked as within it. On 16 measured thresholds of dissociative ionisation (of halomethanes, three hydrides and three carbonyls), ωB97M-V is off by a mean of 0.25 eV (2.1%), which passes the limit of 3% that was set beforehand, as do its trends."], "members": [{"member": "e⁻ + CS → C⁺ + S + 2 e⁻", "ωB97M-V": 18.65, "PBE0-D3(BJ)": 18.72, "r²SCAN-D4": 18.89, "B2GP-PLYP-D3(BJ)": 18.49, "CCSD(T)": 18.45}, {"member": "e⁻ + HCS → CH⁺ + S + 2 e⁻", "ωB97M-V": 16.7, "PBE0-D3(BJ)": 17.16, "r²SCAN-D4": 17.24, "B2GP-PLYP-D3(BJ)": 16.76, "CCSD(T)": 16.52}, {"member": "e⁻ + H2CS → CH2⁺ + S + 2 e⁻", "ωB97M-V": 15.94, "PBE0-D3(BJ)": 15.95, "r²SCAN-D4": 15.94, "B2GP-PLYP-D3(BJ)": 15.72, "CCSD(T)": 15.89}], "agreement": {"margin": 0.05, "all methods": {"on_each_member's_sign": {"agree": 3, "disagree": 0}, "on_each_pair's_order": {"agree": 3, "disagree": 0}}, "PBE0-D3(BJ) against ωB97M-V": {"on_each_member's_sign": {"agree": 3, "disagree": 0}, "on_each_pair's_order": {"agree": 3, "disagree": 0}, "mean_difference": 0.18, "mean_absolute_difference_as_percent_of_the_mean_size": 1.1, "mean_absolute_difference_in_changes_between_members_as_percent_of_their_mean_size": 16.6}, "r²SCAN-D4 against ωB97M-V": {"on_each_member's_sign": {"agree": 3, "disagree": 0}, "on_each_pair's_order": {"agree": 3, "disagree": 0}, "mean_difference": 0.26, "mean_absolute_difference_as_percent_of_the_mean_size": 1.5, "mean_absolute_difference_in_changes_between_members_as_percent_of_their_mean_size": 19.9}, "B2GP-PLYP-D3(BJ) against ωB97M-V": {"on_each_member's_sign": {"agree": 3, "disagree": 0}, "on_each_pair's_order": {"agree": 3, "disagree": 0}, "mean_difference": -0.107, "mean_absolute_difference_as_percent_of_the_mean_size": 0.9, "mean_absolute_difference_in_changes_between_members_as_percent_of_their_mean_size": 10.3}, "CCSD(T) against ωB97M-V": {"on_each_member's_sign": {"agree": 3, "disagree": 0}, "on_each_pair's_order": {"agree": 3, "disagree": 0}, "mean_difference": -0.143, "mean_absolute_difference_as_percent_of_the_mean_size": 0.8, "mean_absolute_difference_in_changes_between_members_as_percent_of_their_mean_size": 5.5}}}, {"quantity": "the threshold at 0 K of dissociative attachment, with the electron on what remains, in eV", "methods_and_checks": ["A threshold is the least energy that an electron has to bring for the parts at rest, with no barrier or resonance calculated, and a negative one means that the step gives out energy. Single points in PySCF, in a triple-zeta basis with diffuse functions (quadruple zeta for CCSD(T)), on ωB97X-D3(BJ) structures, with a shared spin–orbit shift and, unless the value is vertical, zero-point energy. A member may never have been made. Each ion has the lowest form that any start reached. Other isomers weren't searched for, and may lie lower. Thresholds of attachment aren't checked against measurements."], "members": [{"member": "e⁻ + CS → C⁻ + S", "ωB97M-V": 6.02, "PBE0-D3(BJ)": 5.8, "r²SCAN-D4": 5.74, "B2GP-PLYP-D3(BJ)": 5.99, "CCSD(T)": 6.0}, {"member": "e⁻ + HCS → CH⁻ + S", "ωB97M-V": 4.8, "PBE0-D3(BJ)": 4.78, "r²SCAN-D4": 4.77, "B2GP-PLYP-D3(BJ)": 4.79, "CCSD(T)": 4.73}, {"member": "e⁻ + H2CS → CH2⁻ + S", "ωB97M-V": 5.01, "PBE0-D3(BJ)": 4.92, "r²SCAN-D4": 4.8, "B2GP-PLYP-D3(BJ)": 4.91, "CCSD(T)": 4.91}], "agreement": {"margin": 0.05, "all methods": {"on_each_member's_sign": {"agree": 3, "disagree": 0}, "on_each_pair's_order": {"agree": 2, "disagree": 0, "too_close_to_tell": 1}}, "PBE0-D3(BJ) against ωB97M-V": {"on_each_member's_sign": {"agree": 3, "disagree": 0}, "on_each_pair's_order": {"agree": 3, "disagree": 0}, "mean_difference": -0.11, "mean_absolute_difference_as_percent_of_the_mean_size": 2.1, "mean_absolute_difference_in_changes_between_members_as_percent_of_their_mean_size": 16.4}, "r²SCAN-D4 against ωB97M-V": {"on_each_member's_sign": {"agree": 3, "disagree": 0}, "on_each_pair's_order": {"agree": 2, "disagree": 0, "too_close_to_tell": 1}, "mean_difference": -0.173, "mean_absolute_difference_as_percent_of_the_mean_size": 3.3, "mean_absolute_difference_in_changes_between_members_as_percent_of_their_mean_size": 20.5}, "B2GP-PLYP-D3(BJ) against ωB97M-V": {"on_each_member's_sign": {"agree": 3, "disagree": 0}, "on_each_pair's_order": {"agree": 3, "disagree": 0}, "mean_difference": -0.0467, "mean_absolute_difference_as_percent_of_the_mean_size": 0.9, "mean_absolute_difference_in_changes_between_members_as_percent_of_their_mean_size": 7.4}, "CCSD(T) against ωB97M-V": {"on_each_member's_sign": {"agree": 3, "disagree": 0}, "on_each_pair's_order": {"agree": 3, "disagree": 0}, "mean_difference": -0.0633, "mean_absolute_difference_as_percent_of_the_mean_size": 1.2, "mean_absolute_difference_in_changes_between_members_as_percent_of_their_mean_size": 6.6}}}]}